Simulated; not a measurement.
{"formula": "BaRu(AsO4)2", "space_group": "P-3", "property": "lattice thermal conductivity", "of": {"temperature_K": 600}, "method": {"name": "the phonons' Boltzmann equation with three-phonon, four-phonon and isotope scattering but none by spins, and wave-like tunnelling between branches, on forces from r²SCAN", "program": "The DFT code, phono3py 4.13 and FourPhonon 1.3, with our own scripts for the force constants", "known_error": "In our tests near 300 K, some in PBEsol, crystals that were too anharmonic for this method or had imaginary modes came out at 0.3 to 4 times the measured value."}, "notes": ["The crystal is taken as perfectly ordered, and any mixing of its elements on one kind of site, as in a solid solution, would usually lower the conductivity, and greatly if their masses differ widely.", "The forces are those of the ferromagnetic state that was calculated, at 0 K. Heat that the spins carry is left out, and so is their scattering of phonons. That scattering would lower the lattice's part, above all where the spins are disordered. In our test at 300 K, MnF₂, MnO and MnTe, and NiO and Fe₂O₃ with a U, came out at 0.7 to 1.4 times their measured conductivities, but Cr₂O₃ at 3.4 times.", "An element's sites are numbered in the order in which the structure lists them.", "Wavevectors q are in the reciprocal axes of the conventional cell.", "The remaining notes are on the crystal's structure and ground state.", "r²SCAN can choose the wrong magnetic order, or give one to a crystal that really has none."], "caution": "Some of these results are doubtful; see the notes after them.", "structure": {"cell": {"a": 4.989, "c": 7.867}, "sites": [["Ba", "1a", 0, 0, 0], ["Ru", "1b", 0, 0, 0.5], ["As", "2d", "1/3", "2/3", 0.2837], ["O", "2d", "1/3", "2/3", 0.0723], ["O", "6g", 0.0235, 0.3233, 0.3455]], "relaxed_in": "r²SCAN", "starting_structure": "a calculated one from the Alexandria database"}, "values": {"conductivity_W_per_m_K": null}, "ground_state": {"method": "r²SCAN", "program": "dft", "energy_above_hull_meV_per_atom": 58, "magnetic_order": "ferromagnetic", "kind_of_order_is_decided_in_this_method": false}, "notes_on_the_results": {"notes": ["The conductivity isn't settled, since at 600 K the calculated widths of its phonons are on average 21.8% of their frequencies, counting none as over 100%, and we trust this perturbation theory only up to 8%. Without four-phonon scattering, whose calculated rates are unsure once they are so high, the mean width would be 11.9%. The fitted force constants give no imaginary phonon.", "The solution itself came to 0.94 W/(m K), as a mean over directions. That and the figures below may be far off, and count as no values. In our tests, crystals that were too anharmonic mostly came out at 0.4 to 0.9 times their measured conductivities, but CuI at 4 times. The force constants were fitted to the forces in 118 randomly displaced supercells, with Born charges found by perturbation theory with PBEsol+U, on the crystal as relaxed in that, with a U of 3.5 eV on Ru.", "By direction, the solution came to 1.02 W/(m K) in the plane of a and b, and 0.76 along c.", "The heat capacity is 2.67 MJ/(m³ K). In displacements as large as classical thermal motion's, the cubic forces are 24% of the harmonic ones. The strongest bonds set that figure, which says little of a loosely held atom. Over all the modes, most of which carry little heat, the phonons' widths are on average 21.8% of their frequencies, and would be 11.9% without four-phonon scattering. Four-phonon collisions make 37% of the scattering of those that carry the heat.", "Half of the heat is carried by phonons below 75 cm⁻¹, and nine tenths below 496, in a spectrum that reaches 893 and whose widest gap runs from 551 to 732. Half is carried by free paths of over 0.54 nm, in modes that hold 3.6% of the heat capacity. Half is carried by phonons that are faster than 2.0 km/s, and half by those that live longer than 0.31 ps. These medians follow whichever modes still carry the heat, so more scattering can raise them.", "By frequency, in steps of 100 cm⁻¹ from zero, the shares of the heat are 54, 10, 15, 4, 7 and 5%, with 4% above 600. By branch, counted from the lowest at each wavevector, the first 6 carry 14, 18, 16, 2, 2 and 1%, and the other 30 together 47%.", "These are the 8 modes with the largest shares of the heat on this mesh of 847 wavevectors, each with its number of equivalent wavevectors, its frequency, speed and lifetime, and their joint share: branch 3 at q = (1/11, 0, 0), ×6, 32 cm⁻¹, 4.4 km/s, 3.1 ps, 6.6%; branch 2 at q = (1/11, 0, 0), ×6, 20 cm⁻¹, 2.7 km/s, 7.2 ps, 6.1%; branch 3 at q = (0, 0, 1/7), ×2, 22 cm⁻¹, 3.5 km/s, 4.0 ps, 1.7%; branch 3 at q = (1/11, 0, 1/7), ×6, 40 cm⁻¹, 4.1 km/s, 0.83 ps, 1.3%; branch 3 at q = (1/11, 1/11, 0), ×6, 52 cm⁻¹, 3.4 km/s, 1.2 ps, 1.2%; branch 2 at q = (1/11, 0, 1/7), ×6, 24 cm⁻¹, 2.5 km/s, 2.0 ps, 1.1%; branch 1 at q = (1/11, 0, 0), ×6, 18 cm⁻¹, 2.6 km/s, 1.3 ps, 1.0%; branch 2 at q = (0, 1/11, 1/7), ×6, 26 cm⁻¹, 2.8 km/s, 1.4 ps, 1.0%. The modes nearest Γ also stand for the longer waves that the mesh misses, so their shares, and those of the lowest frequencies, depend on the mesh. The four-phonon rates are sampled at random, so the lifetime and share of a mode that is scattered mostly that way can be far off.", "It would be 26% higher without four-phonon scattering, the same with one isotope of each element, and the same by relaxation times, which treat every collision as resisting the flow. Tunnelling between modes gives 69% of it, or 0.65 W/(m K), which is left out of the shares of the heat above. Our own correction for the longest sound waves, which phono3py's mesh samples poorly, gives 3% of the conductivity. In grains of 100 nm, whose walls scatter every phonon, it is 0.93 W/(m K), or 99% as much. That includes 0.65 W/(m K) of tunnelling, which was calculated again with the walls' scattering added to the modes' widths. Of the heat in those grains, tunnelling aside, half is carried below 86 cm⁻¹ and nine tenths below 498, and the lowest three branches carry 47%. With tunnelling, the conductivity within such a grain is 1.01 W/(m K) along a, 1.01 along b and 0.76 along c. Tunnelling isn't calculated again for the mean values without four-phonon scattering and with one isotope of each element, but is held at 0.65 W/(m K).", "By the fitted force constants, the lowest optical mode at Γ is 73 cm⁻¹, moving the atoms mostly perpendicular to c, with 70% of its kinetic energy on Ba, 12% on O (12% on O2) and 10% on Ru; and the lowest mode of the waves that double the cell, at A, is 49 cm⁻¹, moving the atoms mostly perpendicular to c, with 35% of its kinetic energy on As, 34% on O (33% on O2) and 31% on Ru. A mode can be low because its atoms are heavy, so these shares needn't show which atom is held most loosely.", "At 600 K its phonons are strongly damped. Heat then also shifts their frequencies, which is left out, and can change the value by a third or more.", "A separate calculation of its harmonic spectrum, by frozen waves, found no imaginary mode at its own wavevectors.", "The remaining notes are on the crystal's structure and ground state.", "The magnetic order is undecided, since the lowest states are too close to rank with confidence.", "A distortion to a lower symmetry strains the crystal by up to 0.2% and shifts atoms by up to 0.06 Å, which is averaged out in the structure that is given.", "Without a U, the gap in r²SCAN of a compound with moments on an open d shell can be several times too narrow.", "The ground state leaves out spin–orbit coupling, which is strong on Ru, and can change or remove the moments, and with them the order and any gap."]}, "run_times": {"this_property": ["Drawing of randomly displaced supercells: 2 s on 4 vCPUs (AMD EPYC).", "r²SCAN single point, 122 runs (spin-polarised): from 43 s (48 atoms, 3×3×3 k-mesh) to 5.6 min (60 atoms, 3×3×3 k-mesh) on 16 vCPUs, summing to 4.1 h.", "PBEsol+U single point, 4 runs (12 atoms, spin-polarised): from 9 s (32 k-points, light settings) to 45 s (75 k-points) on 4 vCPUs (Intel Xeon), summing to 1.7 min.", "PBEsol+U search for the lowest filling of the orbitals, 2 runs (12 atoms, 18 k-points, spin-polarised, light settings): 16 to 73 s each on 4 vCPUs (Intel Xeon).", "PBEsol+U relaxation, 2 runs (12 atoms, spin-polarised): 19 s (256 k-points, 2 steps) and 31 s (75 k-points, 10 steps) on 16 vCPUs (Intel Xeon).", "PBEsol+U single point with band energies, 3 runs (12 atoms, 256 k-points, spin-polarised): from 22 s (bands at 61 k-points) to 32 s (bands at 240 k-points) on 16 vCPUs (Intel Xeon), summing to 76 s.", "PBEsol+U DFPT permittivity and Born charges with their ground state (12 atoms, 168 k-points, further k-points of its own for the field's response, spin-polarised): 4.1 min on 16 vCPUs (Intel Xeon).", "phono3py and FourPhonon, phonon Boltzmann transport with three-phonon scattering and randomly sampled four-phonon processes, after a fit of force constants to given forces (12 atoms, 847 three-phonon q-points): 6.3 min on 16 vCPUs (AMD EPYC).", "Together these used 69 vCPU-hours."]}}